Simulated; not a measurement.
{"formula": "C3H8AgN5S3", "space_group": "C2/c", "property": "electric field gradients and quadrupole couplings", "method": {"name": "r²SCAN+rVV10", "program": "dft", "known_error": "In our tests on 74 crystals, 83 quadrupole couplings of various elements lay typically 10% from the measured ones, and within 25% four times in five, though small ones can be far off."}, "notes": ["The gradients are for atoms at rest. Vzz is the tensor's principal value of largest size. A coupling is the size of eQVzz/h, for the isotope's tabulated quadrupole moment Q (Stone, IAEA, INDC(NDS)-0833, 2021). A site's number counts its element's sites in the structure's order.", "Our tests had no ²H, and no ¹⁴N in a molecule. Where water or a CH₃, NH₃ or NH₄ group turns, a measured coupling is an average, and can be far smaller.", "The remaining notes are on the crystal's structure and ground state.", "r²SCAN+rVV10 puts Cu's and Ag's filled d levels too high, so such a compound's gap is typically 0.6 to 1.1 eV too narrow, and can close."], "caution": "Some of these results are doubtful; see the notes after them.", "structure": {"cell": {"a": 10.991, "b": 13.779, "c": 13.405, "beta": 111.77}, "sites": [["Ag", "8f", 0.0151, 0.0405, 0.1065], ["C", "8f", 0.0025, 0.2105, 0.6242], ["C", "8f", 0.0377, 0.2867, 0.1447], ["C", "8f", 0.1937, 0.4962, 0.4849], ["N", "8f", 0.0386, 0.3029, 0.6327], ["N", "8f", 0.0918, 0.2755, 0.3978], ["N", "8f", 0.0862, 0.3754, 0.1718], ["N", "8f", 0.1173, 0.1881, 0.8822], ["N", "8f", 0.132, 0.4764, 0.8977], ["H", "8f", 0.0243, 0.358, 0.8689], ["H", "8f", 0.0261, 0.434, 0.1598], ["H", "8f", 0.1295, 0.3207, 0.6369], ["H", "8f", 0.1289, 0.2075, 0.4123], ["H", "8f", 0.1419, 0.1173, 0.8818], ["H", "8f", 0.1525, 0.3293, 0.3936], ["H", "8f", 0.1807, 0.239, 0.8747], ["H", "8f", 0.1836, 0.3839, 0.2125], ["S", "8f", 0.1132, 0.1222, 0.6215], ["S", "8f", 0.1431, 0.1903, 0.1641], ["S", "8f", 0.2228, 0.0448, 0.3935]], "relaxed_in": "r²SCAN+rVV10", "starting_structure": "a measured one from the Crystallography Open Database"}, "values": {"sites": {"Ag": {"Vzz_1e21_V_per_m2": -12.3, "asymmetry": 0.96}, "C1": {"Vzz_1e21_V_per_m2": 2.98, "asymmetry": 0.14}, "C2": {"Vzz_1e21_V_per_m2": 3.05, "asymmetry": 0.27}, "C3": {"Vzz_1e21_V_per_m2": -3.28, "asymmetry": 0.05}, "N1": {"Vzz_1e21_V_per_m2": -7.17, "asymmetry": 0.36, "Vzz_axis": "at 89° to the line to its nearest atom, an H", "isotope": "14N", "quadrupole_coupling_size_MHz": 3.54, "highest_NQR_line_MHz": 2.97}, "N2": {"Vzz_1e21_V_per_m2": -7.82, "asymmetry": 0.3, "Vzz_axis": "at 84° to the line to its nearest atom, an H", "isotope": "14N", "quadrupole_coupling_size_MHz": 3.87, "highest_NQR_line_MHz": 3.19}, "N3": {"Vzz_1e21_V_per_m2": -7.38, "asymmetry": 0.34, "Vzz_axis": "at 88° to the line to its nearest atom, an H", "isotope": "14N", "quadrupole_coupling_size_MHz": 3.65, "highest_NQR_line_MHz": 3.04}, "N4": {"Vzz_1e21_V_per_m2": -7.38, "asymmetry": 0.33, "Vzz_axis": "at 87° to the line to its nearest atom, an H", "isotope": "14N", "quadrupole_coupling_size_MHz": 3.65, "highest_NQR_line_MHz": 3.04}, "N5": {"Vzz_1e21_V_per_m2": -5.2, "asymmetry": 0.05, "Vzz_axis": "towards a neighbouring C", "isotope": "14N", "quadrupole_coupling_size_MHz": 2.57, "highest_NQR_line_MHz": 1.96}, "H1": {"Vzz_1e21_V_per_m2": 3.1, "asymmetry": 0.2, "isotope": "2H", "quadrupole_coupling_size_MHz": 0.214, "highest_NQR_line_MHz": 0.171}, "H2": {"Vzz_1e21_V_per_m2": 3.25, "asymmetry": 0.19, "isotope": "2H", "quadrupole_coupling_size_MHz": 0.225, "highest_NQR_line_MHz": 0.179}, "H3": {"Vzz_1e21_V_per_m2": 3.57, "asymmetry": 0.17, "isotope": "2H", "quadrupole_coupling_size_MHz": 0.247, "highest_NQR_line_MHz": 0.196}, "H4": {"Vzz_1e21_V_per_m2": 3.48, "asymmetry": 0.18, "isotope": "2H", "quadrupole_coupling_size_MHz": 0.24, "highest_NQR_line_MHz": 0.191}, "H5": {"Vzz_1e21_V_per_m2": 3.44, "asymmetry": 0.18, "isotope": "2H", "quadrupole_coupling_size_MHz": 0.238, "highest_NQR_line_MHz": 0.189}, "H6": {"Vzz_1e21_V_per_m2": 3.53, "asymmetry": 0.17, "isotope": "2H", "quadrupole_coupling_size_MHz": 0.244, "highest_NQR_line_MHz": 0.193}, "H7": {"Vzz_1e21_V_per_m2": 3.23, "asymmetry": 0.19, "isotope": "2H", "quadrupole_coupling_size_MHz": 0.223, "highest_NQR_line_MHz": 0.178}, "H8": {"Vzz_1e21_V_per_m2": 3.47, "asymmetry": 0.17, "isotope": "2H", "quadrupole_coupling_size_MHz": 0.24, "highest_NQR_line_MHz": 0.19}, "S1": {"Vzz_1e21_V_per_m2": 20.7, "asymmetry": 0.15, "isotope": "33S", "quadrupole_coupling_size_MHz": 34.7, "highest_NQR_line_MHz": 17.4}, "S2": {"Vzz_1e21_V_per_m2": 20.9, "asymmetry": 0.05, "isotope": "33S", "quadrupole_coupling_size_MHz": 35.1, "highest_NQR_line_MHz": 17.6}, "S3": {"Vzz_1e21_V_per_m2": 21.4, "asymmetry": 0.22, "isotope": "33S", "quadrupole_coupling_size_MHz": 35.9, "highest_NQR_line_MHz": 18.1}}}, "ground_state": {"method": "r²SCAN+rVV10", "program": "dft", "energy_above_hull_meV_per_atom": 57, "magnetic_order": "none"}, "notes_on_the_results": {"notes": ["By Löwdin's projections, N2's p orbital along the axis of Vzz holds 1.65 electrons, and the two across it 1.28 each on average; N3's p orbital along the axis of Vzz holds 1.64 electrons, and the two across it 1.28 each on average; N4's p orbital along the axis of Vzz holds 1.64 electrons, and the two across it 1.28 each on average. These counts move charge from anions to cations, so they compare only between sites with like neighbours, and to about 0.03 electron. In our tests such counts followed large changes of a gradient, but not always those of about 10%.", "Where the asymmetry is near 1, Vzz's sign and axis say little."]}, "run_times": {"this_property": ["r²SCAN+rVV10 single point with electric field gradients (80 atoms, 45 k-points): 35 s on 16 vCPUs (Intel Xeon).", "r²SCAN+rVV10 single point (80 atoms, 45 k-points): 64 s on 16 vCPUs (Intel Xeon).", "Together these used 26 vCPU-minutes."]}}